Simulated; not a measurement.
{"formula": "Ba2SnGe", "space_group": "Amm2", "property": "plasma frequency and Fermi velocity", "method": {"name": "r²SCAN", "program": "The DFT code and BoltzTraP2 26.3.1", "known_error": "In our tests on 28 metals, its plasma frequencies missed the measured ones by 13% in the median and were mostly too high, most of all in the magnets Fe and FeSn, at 1.7 and 2.6 times the measured."}, "notes": ["BoltzTraP2 interpolated the bands from 1632 irreducible k-points. The sums over the Fermi surface are at 300 K, without spin–orbit coupling. The plasma frequency is Drude's, unscreened. All electrons are taken to have one mean free path λ, which isn't calculated. Correlations that make electrons heavier are left out."], "structure": {"cell": {"a": 4.515, "b": 5.252, "c": 12.342}, "sites": [["Ba", "2a", 0, 0, 0], ["Ba", "2b", 0.5, 0, 0.2725], ["Sn", "2a", 0, 0, 0.7005], ["Ge", "2b", 0.5, 0, 0.5632]], "relaxed_in": "r²SCAN", "starting_structure": "a calculated one from the Open Quantum Materials Database"}, "values": {"plasma_frequency_eV": 1.73, "rms_fermi_velocity_1e5_m_per_s": 4.1, "resistivity_times_mean_free_path_1e-16_ohm_m2": 76.8, "lowest_plasma_frequency_eV": 0.78, "highest_plasma_frequency_eV": 2.33, "resistivity_times_mean_free_path_along_best_axis_1e-16_ohm_m2": 46.4, "resistivity_times_mean_free_path_along_worst_axis_1e-16_ohm_m2": 241}, "ground_state": {"method": "r²SCAN", "program": "dft", "energy_above_hull_meV_per_atom": 17, "magnetic_order": "none"}, "notes_on_the_results": {"notes": ["The plasma frequency is 2.33 eV along a, 1.71 along b and 0.78 along c, with a root mean square of 1.73. On their own k-mesh, these sums have 0.25 states per eV and atom at the Fermi level.", "The resistivity times λ is 46.4 × 10⁻¹⁶ Ω m² along a, 75.0 along b and 241 along c, with a harmonic mean of 76.8."]}, "run_times": {"this_property": ["r²SCAN single point with band energies, 5 runs (4 atoms, 336 k-points): from 15 s (bands at 99 k-points) to 36 s (bands at 320 k-points) on 4 vCPUs (AMD EPYC), summing to 2.1 min.", "r²SCAN single point with band energies, 2 runs (4 atoms, 336 k-points): 11 s (bands at 622 k-points) and 18 s (bands at 1,632 k-points) on 16 vCPUs (AMD EPYC).", "BoltzTraP2, band interpolation and Boltzmann transport, 4 runs (4 atoms, 3 bands): from 2 s (99 irreducible k-points) to 12 s (1,632 irreducible k-points) on 4 vCPUs (AMD EPYC), summing to 21 s.", "Together these used 18 vCPU-minutes."]}}